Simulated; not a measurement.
{"fragment": "Ru(acac)2(CO)2", "formula": "RuC12H14O6", "covered_by": "NH*, 9 in the cell, or 5.7 a nm²", "abbreviations": {"acac": "acetylacetonate, C5H7O2"}, "face": "Ru(0001)", "about": "Part of a network of reactions for the thermal atomic layer deposition of Ru on itself. The slab was cut from the crystal at rev-vdW-DF2's lattice (a = 2.711, c = 4.276 Å), and is 6.4 Å thick, with its lowest 50% of atoms held. In rev-vdW-DF2's tests of this slab with Cl, CO and an adatom, a finer k-mesh than the energies' moved an energy of adsorption by up to 0.01 eV (0.5%), a wider cell (where the site was the same) by 0.01 eV (0.6%), and more held layers by 0.07 eV (3.3%), where the percentages are of those energies' mean size.", "method": "Plane-wave PAW DFT in our DFT code. rev-vdW-DF2 made the structures and vibrations, from starts that learned potentials proposed, and r²SCAN+rVV10, optB88-vdW and RPBE are single points on those structures. optB88-vdW is close kin to rev-vdW-DF2, so their agreement shows little. RPBE has no dispersion, so it binds large fragments too weakly, to the slab and to each other. A star marks what is adsorbed. Energies are electronic, with no zero-point energy unless they say so. PET-MAD ran with D3 dispersion. The slab is Ru100, with its lowest 50 atoms held, in a cell of 1.59 nm² by 27.5 Å, with a dipole correction. Its k-mesh is 2×2 shifted for structures and 3×3 shifted for energies, which are extrapolated from a Gaussian smearing of 0.2 eV. Each energy had a search for lower electronic states. rev-vdW-DF2's also tested for a magnet, and the other methods have spin only where it found one. In a bond or a structure the slab's atoms are marked (s) and the layer's (l), and z is from the slab's highest atom under the layer alone. Atoms count as bonded within 1.22 times the sum of their covalent radii plus 0.1 Å, and hollows of different stacking aren't told apart. Wavenumbers are with the slab held still, so by the reduced mass the stretch of a bond to one of its atoms is too low, by up to about half where that atom is much the lighter. The layer is held still too, so the stretch of a heavy atom's bond to one of its light atoms can be several times too low. The layer's copies are spectators, and whatever the equation names is added to them. Every structure has that same count, which stay whole on the slab but are arranged anew, and its energy is taken against the layer alone, as its own search arranged it, which needn't be the lowest way. What is added can squeeze the spectators into the rest of a small cell, which can cost more than on a wide face at this coverage. Only a metal atom that is added, bare or in a complex, may bond to spectators, and not if one of its ligands is their like. Any other bond to one counts as another species, and so as another step. Whether such a layer would form, or last at a process's temperature, isn't tested here.", "the_layer_alone_in_rev-vdW-DF2": {"copies_by_their_bonds": {"N to 3 Ru": 9}}, "known_errors": ["Against 9 binding energies of H, O and small molecules on Ru, Rh and Ir, derived from measurements, the mean absolute error was 0.33 eV (29% of the mean size) in rev-vdW-DF2, 0.49 (43%) in r²SCAN+rVV10, 0.33 (29%) in optB88-vdW and 0.29 (25%) in RPBE. In rev-vdW-DF2, all of them were too strong. RPBE's error is mostly that of NH₃ and two alkanes, which it binds too weakly or not at all. In rev-vdW-DF2, 7 differences between them of over 0.2 eV (0.61 on average) were 25% off, and 100% had the right sign. So rev-vdW-DF2 missed our pass mark (0.2 eV and 25%, with differences under 50% off and 85% right in sign). Trends between faces are barely tested. No measured case had a halogen, a precursor or a large ligand, or was on Mo or a compound.", "In all 26 whole reactions that were checked against tabulated enthalpies (of metal halides, carbonyls and RuO₄), all four methods put the way from the gaseous precursor to the film too far uphill, by a mean 1.6 to 1.9 eV a molecule (47% to 57% of the mean size). Their spread doesn't show this error, and how it's shared among the steps is unknown.", "That check is of clean faces. Among spectators only two values were checked, water's binding among O on Ru and CO's barrier to burning among O on Rh (with 0.44 of a layer, against the measured 0.5), and the mean absolute error was 0.18 eV (20% of the mean size) in rev-vdW-DF2, 0.33 (37%) in r²SCAN+rVV10, 0.18 (21%) in optB88-vdW and 0.27 (30%) in RPBE. These are too few for a pass.", "A lower arrangement may exist. A fragment that is no step's reactant has seldom had such a start.", "Of 161 random states and tops on covered faces, a search twice as long from another seed found one lower by over 0.1 eV for 29 (18%), by 1.12 eV at most, and only a higher one for 25. It found one for 1 of the 2 that had none.", "In 14 random cases with no spin in the narrower cells, VASP's r²SCAN+rVV10 gave the saddles' heights over their two ends within 0.008 eV of this program's on average (1.0% of their mean size), and 0.04 eV at worst."], "search": "The learned potential PET-MAD relaxed 56 starts, and then 32 changes to the lowest. The starts brought the free molecule down onto the layer or into a hole in it, or took its poses from the clean face, so a lower form may lie behind a barrier. Another learned potential relaxed the lowest again. DFT relaxed 6 of the proposed structures. The given state is from one that was taken from the path of a step.", "reaction": "Ru(acac)2(CO)2(g) → Ru(acac)2(CO)2*", "its_energy_eV": {"covered": {"rev-vdW-DF2": -2.31, "r²SCAN+rVV10": -2.95, "optB88-vdW": -2.3, "RPBE": 1.17, "range": "4.12 eV, 189% of their mean size (0.65 eV without RPBE)", "signs": "differ, but only by RPBE's"}, "clean": {"rev-vdW-DF2": -2.88, "r²SCAN+rVV10": -3.7, "optB88-vdW": -2.76, "RPBE": 0.52}}, "rise_from_the_clean_face_eV": {"rev-vdW-DF2": 0.57, "r²SCAN+rVV10": 0.75, "optB88-vdW": 0.46, "RPBE": 0.64, "range": "0.29 eV, 48% of their mean size (0.29 eV without RPBE)", "signs": "agree"}, "in_rev-vdW-DF2": {"bonded": "Ru to 1 Ru; C to 1 Ru (×2); O to 1 Ru (×3); C to 2 Ru", "bonded_on_the_clean_face": "Ru to 1 Ru; O to 1 Ru (×3); C to 1 Ru (×2); H to 1 Ru; C to 2 Ru", "bonds_to_the_slab_Å": {"Ru1–Ru(s)": [2.93], "C6–Ru(s)": [2.52], "O7–Ru(s)": [2.1], "C8–Ru(s)": [2.22], "O15–Ru(s)": [2.12], "C32–Ru(s)": [1.92, 2.51], "O33–Ru(s)": [2.32]}, "own_bonds_Å": {"C2–C6": 1.51, "Ru1–O7": 2.11, "C6–O7": 1.36, "C6–C8": 1.44, "C8–C10": 1.42, "C10–C11": 1.51, "Ru1–O15": 2.13, "C10–O15": 1.35, "C16–C20": 1.51, "Ru1–O21": 2.1, "C20–O21": 1.28, "C20–C22": 1.4, "C22–C24": 1.41, "C24–C25": 1.51, "Ru1–O29": 2.07, "C24–O29": 1.28, "Ru1–C30": 1.82, "C30–O31": 1.17, "Ru1–C32": 2.12, "C32–O33": 1.23}, "bader_charge_e": -1.18, "bader_charges_e": {"Ru1": 1.23, "C2": 0.01, "C6": 0.49, "O7": -1.04, "C8": -0.1, "C10": 0.52, "C11": 0.0, "O15": -1.08, "C16": 0.02, "C20": 0.76, "O21": -1.09, "C22": -0.06, "C24": 0.76, "C25": 0.02, "O29": -1.07, "C30": 0.9, "O31": -1.15, "C32": 0.56, "O33": -1.11}, "work_function_eV": {"the_layer_alone": 3.68, "with_it": 3.25}, "wavenumbers_cm-1": "31 42 47 60 67 72 88 90 95 99 112 139 145 151 159 181 192 201 207 216 235 242 245 252 268 272 292 300 342 360 383 415 421 427 436 478 517 538 539 550 567 569 588 621 639 648 669 764 786 838 851 925 932 949 972 989 1000 1001 1009 1014 1015 1081 1177 1187 1251 1253 1275 1319 1341 1342 1345 1384 1399 1404 1411 1417 1420 1421 1428 1444 1453 1510 1513 1548 1911 2870 2885 2908 2937 2951 2968 3005 3007 3020 3049 3049 3051 3053 3108", "to_the_nearest_spectators_Å": ["H5–H(l) 2.14", "O31–H(l) 2.28", "O29–H(l) 2.59"], "structure_Å": "Ru1 0.00 0.00 2.80; C2 4.04 0.80 2.84; H3 5.05 0.40 2.64; H4 3.81 0.67 3.92; H5 4.02 1.87 2.60; C6 2.98 0.06 2.06; O7 1.80 0.73 1.97; C8 3.04 -1.39 2.12; H9 3.96 -1.79 2.55; C10 1.93 -2.27 2.07; C11 2.04 -3.61 2.76; H12 1.67 -3.47 3.79; H13 1.39 -4.38 2.29; H14 3.07 -3.99 2.77; O15 0.66 -1.83 1.94; C16 2.19 -1.37 6.35; H17 2.54 -0.38 6.67; H18 3.03 -1.87 5.84; H19 1.90 -1.96 7.23; C20 1.05 -1.21 5.37; O21 1.34 -0.52 4.33; C22 -0.19 -1.83 5.63; H23 -0.27 -2.41 6.55; C24 -1.32 -1.80 4.80; C25 -2.51 -2.65 5.16; H26 -2.48 -3.59 4.57; H27 -2.53 -2.92 6.22; H28 -3.44 -2.12 4.88; O29 -1.46 -1.15 3.71; C30 -0.41 1.59 3.59; O31 -0.62 2.62 4.10; C32 -1.75 0.42 1.69; O33 -2.90 0.56 2.10; Ru(s) -0.78 0.59 0.04; Ru(s) 1.92 0.68 -0.13; Ru(s) 3.23 -1.69 -0.08; Ru(s) 0.56 -1.71 -0.17; Ru(s) -3.46 0.61 -0.15; H(l) 4.67 3.87 2.21; H(l) -0.83 3.85 2.19; H(l) -2.05 -3.14 2.17"}, "run_times": ["a search for a fragment's layers with the learned potential PET-MAD (162 atoms): 2,599 s on 16 vCPUs (AMD EPYC).", "anneals by molecular dynamics, and relaxations with a learned potential, and not DFT (118 atoms): 104 s on one shared H100.", "relaxations with a learned potential, and not DFT, 2 runs (118 to 151 atoms): 1 to 2 s each on one shared H100.", "rev-vdW-DF2 relaxation of a slab in our DFT code, 10 runs (118 to 151 atoms): 101 to 3,448 s each on 16 vCPUs (AMD EPYC, Intel Xeon).", "rev-vdW-DF2 single point on a slab in our DFT code, with a search for lower electronic states, 3 runs (118 atoms): 50 to 2,722 s each on 16 vCPUs (AMD EPYC, Intel Xeon).", "a search for a fragment's poses with the learned potential PET-MAD (133 atoms): 1,183 s on 16 vCPUs (AMD EPYC).", "a search for a fragment's poses among spectators with the learned potential PET-MAD (151 atoms): 655 s on 16 vCPUs (AMD EPYC).", "r²SCAN+rVV10 single point on a slab in our DFT code, with a search for lower electronic states, 2 runs (118 to 151 atoms): 401 to 657 s each on 16 vCPUs (AMD EPYC, Intel Xeon).", "optB88-vdW single point on a slab in our DFT code, with a search for lower electronic states, 2 runs (118 to 151 atoms): 131 to 134 s each on 16 vCPUs (AMD EPYC).", "RPBE single point on a slab in our DFT code, with a search for lower electronic states, 2 runs (118 to 151 atoms): 74 to 125 s each on 16 vCPUs (AMD EPYC).", "a run of our DFT code that needed more memory (151 atoms): 675 s on 16 vCPUs (Intel Xeon).", "rev-vdW-DF2 single point on a slab in our DFT code, with a search for lower electronic states (151 atoms): 1,369 s on 32 vCPUs (Intel Xeon).", "rev-vdW-DF2 force constants of an adsorbate by finite differences in our DFT code, 6 runs (151 atoms): 1,354 to 4,067 s each on 16 vCPUs (AMD EPYC, Intel Xeon)."]}